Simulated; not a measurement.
{"formula": "Sc5Zn2Ga5", "space_group": "Immm", "property": "Bader charges", "method": {"name": "r²SCAN, with Bader's analysis of the density", "program": "our DFT code", "known_error": "In our tests on over 100 crystals, our DFT code's and VASP's mean charges of an element differed by 0.01 e in the median, and by about 0.3 e at most, in perchlorates, where our DFT code's match a calculation with all the electrons."}, "notes": ["Sites are numbered by element in the order of the structure's list, and are given only where an element's atoms differ by 0.05 e or more.", "A Bader charge is not an oxidation state: in a salt it's usually smaller, and in an alloy it also counts how the atoms share the space.", "Our own script averages the atoms' charges, and gives any maximum of the density on a bond between two like atoms of a non-metal or metalloid to those atoms.", "Electrons between the atoms, as in an electride, count as an atom's unless the density has a maximum there."], "caution": "The crystal's structure or ground state is in some doubt; see the notes after the results.", "values": {"mean_charges_e": {"Sc": 1.45, "Zn": -0.57, "Ga": -1.22}, "charges_of_unlike_sites_e": {"Sc1": 1.4, "Sc2": 1.46, "Ga1": -0.75, "Ga2": -1.29, "Ga3": -1.38}, "mean_basin_volumes_Å3": {"Sc": 12.5, "Zn": 18.4, "Ga": 24.2}}, "structure": {"cell": {"a": 4.23, "b": 8.705, "c": 11.953}, "sites": [["Sc", "2a", 0, 0, 0], ["Sc", "8l", 0, 0.307, 0.1403], ["Zn", "4j", 0.5, 0, 0.1613], ["Ga", "2c", 0.5, 0.5, 0], ["Ga", "4h", 0, 0.2957, 0.5], ["Ga", "4i", 0, 0, 0.2679]], "relaxed_in": "r²SCAN", "starting_structure": "a calculated one from the Alexandria database"}, "ground_state": {"method": "r²SCAN", "program": "our DFT code", "energy_above_hull_meV_per_atom": 58, "magnetic_order": "none"}, "notes_on_the_results": {"notes": ["The remaining notes are on the crystal's structure and ground state.", "The crystal's relaxation moved far from the starting structure.", "The crystal's relaxation began in space group C2/m with 12 atoms in the primitive cell, and ended within 0.03 Å of the higher symmetry of space group Immm."]}, "run_times": {"this_property": ["Our DFT code, r²SCAN single point with Bader charges (12 atoms, 432 k-points): 25 s on 16 vCPUs (AMD EPYC)."]}}